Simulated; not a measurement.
{"material": "bilayer Nb₂PdS₆", "family": "van der Waals bilayers", "design": {"layer": "Nb2PdS6"}, "joint": "bilayer Nb₂PdS₆", "method": "Two layers in vacuum, at 0 K, with their atoms and lattice relaxed in r²SCAN+rVV10 (PAW, 500 eV, and 700 eV for the lattice). They are also pressed up to 1.2 Å closer and relaxed again, and the lower minimum is kept. Stiffnesses are those between the layers' centres of mass, with each plane of atoms free to move as a whole, and that for shear is the mean of two directions. The parted layers keep the joint's lattice. Where a crystal has two unlike gaps that alternate, only one is calculated. What is given for one layer is the bottom one's, and the top one may differ. A gap under 0.05 eV is given as 0. None is given unless r²SCAN+rVV10's runs agree in each atom's moment and in the direct gap at the zone's centre, and HSE06 keeps the atoms' spins. No other stacking, magnetic order or charge-density wave is sought. The band gaps weren't checked against measurements.", "check_against_measurements": {"summary": "Against the shear modes of few-layer graphene, hBN and 18 stacks of chalcogenides, measured by Raman scattering or pump and probe, the mean shear stiffness was 38% off in a change between two of them, and it met the check's bar only without Bi₂Te₃ (Zhao et al., 2014), which had been set aside beforehand. It was too low in every case, and by 26 to 62% in the tellurides, among them MnBi₂Te₄ (Bartram et al., 2022), the only magnet or ternary, and one crystal's softer direction was threefold off (Froehlicher et al., 2017). Against breathing modes the normal stiffness was too low in 17 of 20 crystals, and most of its error is from Bi₂Te₃ and MnBi₂Te₄, whose measurements others contradict. The gap was 0.15 Å wider on average than 26 bulk crystals' (Crystallography Open Database), or 0.08 Å without the four whose outermost atoms are pnictogens. The work of separation missed its bar, and at 0.19 J/m² off in a change did no better than predicting none.", "properties": {"shear stiffness": {"bar": "met", "least_change_taken_as_resolved": "40%"}, "normal stiffness": {"bar": "missed, with an error in a change of 76% on all 20 crystals, against a bar of 28%, and 104% for predicting no change", "least_change_taken_as_resolved": "80%"}, "gap between the layers": {"bar": "missed, with an error in a change of 0.33 Å, against a bar of 0.15, and 0.64 for predicting no change", "least_change_taken_as_resolved": "0.35 Å"}}, "failed": {"work of separation": "an error in a change of 0.19 J/m², against a bar of 0.10 and 0.19 for predicting no change"}}, "start": "The layers began as they lie in a library's structure of the crystal, which a learned potential had relaxed, or had left as listed if it hardly moved it. Their gap began at 2.48 Å. Once relaxed, they were pressed 1.2 Å closer and relaxed again, which led to the same energy, within 0.002 J/m².", "spins": "The calculation has no spin polarisation.", "k_mesh": [17, 6], "values": {"normal_stiffness_GPa_per_nm": 65.4, "breathing_mode_per_cm": 37.1, "breathing_mode_share_of_rigid_motion": 0.99, "shear_stiffness_GPa_per_nm": 25.8, "shear_modes_per_cm": [21.4, 24.6], "gap_between_outermost_nuclei_angstrom": 2.247, "nearest_atoms": "S–S", "nearest_distance_angstrom": 3.38, "work_of_separation_J_per_m2": 0.347, "rigid_pull_angstrom_and_J_per_m2": [[-0.3585, 0.0615], [-0.1785, 0.0129], [0.0015, 0.0], [0.1815, 0.0095], [0.3615, 0.0316], [0.5415, 0.06], [0.7215, 0.0902], [0.9015, 0.1199], [1.0815, 0.1475]], "one_layer_as_it_lies_in_the_joint": {"method": "HSE06 plus r²SCAN+rVV10's spin–orbit shift", "band_gap_eV": 0}, "bilayer": {"method": "HSE06 plus r²SCAN+rVV10's spin–orbit shift", "band_gap_eV": 0}}, "structure_before_relaxing": {"lattice_angstrom": [[3.3038, 0.0, 0.0], [-1.6519, 9.166, 0.0], [0.0, 0.0, 25.92]], "symbols": ["Nb", "S", "Nb", "Pd", "S", "S", "S", "S", "S", "Nb", "S", "Nb", "Pd", "S", "S", "S", "S", "S"], "positions_angstrom": [[1.652, 2.757, 10.36], [1.652, 4.724, 8.618], [0.0, 6.409, 9.46], [0.0, 0.0, 9.91], [0.0, 4.442, 11.202], [0.0, 1.475, 11.721], [0.0, 1.965, 8.638], [1.652, 7.201, 11.181], [1.652, 7.691, 8.099], [0.0, 3.791, 16.46], [0.0, 5.758, 14.718], [1.652, 7.442, 15.56], [1.652, 1.034, 16.01], [1.652, 5.475, 17.302], [1.652, 2.509, 17.821], [1.652, 2.998, 14.739], [0.0, 8.235, 17.282], [0.0, 8.725, 14.199]], "layer": [0, 0, 0, 0, 0, 0, 0, 0, 0, 1, 1, 1, 1, 1, 1, 1, 1, 1]}, "structure": {"lattice_angstrom": [[3.2787, 0.0, 0.0], [-1.6394, 9.1049, 0.0], [0.0, 0.0, 25.92]], "symbols": ["Nb", "S", "Nb", "Pd", "S", "S", "S", "S", "S", "Nb", "S", "Nb", "Pd", "S", "S", "S", "S", "S"], "positions_angstrom": [[1.639, 2.739, 10.468], [1.639, 4.692, 8.731], [0.0, 6.371, 9.568], [0.0, 0.0, 10.029], [0.0, 4.417, 11.306], [0.0, 1.472, 11.836], [0.0, 1.959, 8.751], [1.639, 7.138, 11.292], [1.639, 7.648, 8.207], [0.0, 3.761, 16.351], [0.0, 5.715, 14.612], [1.639, 7.393, 15.45], [1.639, 1.026, 15.889], [1.639, 5.439, 17.187], [1.639, 2.483, 17.712], [1.639, 2.994, 14.627], [0.0, 8.173, 17.167], [0.0, 8.659, 14.083]], "layer": [0, 0, 0, 0, 0, 0, 0, 0, 0, 1, 1, 1, 1, 1, 1, 1, 1, 1]}, "run_times": ["r²SCAN+rVV10 relaxation of the lattice in the DFT code, 2 runs (18 atoms): 237 to 749 s each on 16 vCPUs (AMD EPYC, Intel Xeon).", "r²SCAN+rVV10 relaxation, 3 runs (9 to 18 atoms): 35 to 176 s each on 16 vCPUs (AMD EPYC, Intel Xeon).", "r²SCAN+rVV10 single points, 12 runs (18 atoms): 38 to 1,001 s each on 16 vCPUs (AMD EPYC, Intel Xeon).", "r²SCAN+rVV10, also with spin–orbit coupling, and HSE06 band edges (9 atoms): 235 s on 16 vCPUs (Intel Xeon).", "r²SCAN+rVV10, also with spin–orbit coupling, and HSE06 band edges (18 atoms): 249 s on 32 vCPUs (Intel Xeon)."]}